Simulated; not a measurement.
{"formula": "CoGa2O4", "space_group": "Imma", "property": "the band gap in the modified Becke–Johnson potential, a semilocal stand-in for a hybrid", "method": {"name": "the mBJ potential, starting from the crystal as relaxed in r²SCAN+U (U = 2.3 eV on Co)", "program": "VASP 6.6.1", "run_in": "mBJ", "in_general": "Tran and Blaha's potential (2009) is made for gaps. It is self-consistent on the ground state's structure and magnetic order, without spin–orbit coupling. In our tests against measured gaps, it erred by 0.2 eV without bias for 29 common s–p semiconductors, where r²SCAN was 0.55 too low. mBJ averaged 0.7 too low for wide-gap insulators, 0.4 for empty d shells and 1.3 for copper(I). Open d shells can be far off. VASP gives the potential and its levels, and our own scripts find the band edges.", "caveats": ["The authors of mBJ fitted its two parameters to the measured band gaps of 23 solids, and this crystal may have been among them.", "The real crystal is a cubic spinel with somewhat over half its Co on octahedral sites, mixed with Ga, and the rest on tetrahedral ones. This is an ordered model with all of it on octahedral sites, in Imma, whose a and b axes lie at 45° to the cube's."]}, "caution": "Some of these results are doubtful; see the notes after them.", "structure": {"cell": {"a": 5.794, "b": 5.935, "c": 8.356}, "sites": [["Co", "4c", 0.25, 0.25, 0.25], ["Ga", "4a", 0, 0, 0], ["Ga", "4e", 0, 0.25, 0.6345], ["O", "8h", 0, 0.0043, 0.235], ["O", "8i", 0.2349, 0.25, 0.9978]], "relaxed_in": "r²SCAN+U (U = 2.3 eV on Co)", "starting_structure": "a calculated one from the Alexandria database"}, "values": {"band_gap_in_mBJ_in_eV": 2.53, "excess_of_the_least_direct_gap_over_the_band_gap_in_mBJ_in_eV": 0}, "notes_on_the_results": {"notes": ["Band gap in mBJ, by VASP, on the structure and in the magnetic order that r²SCAN+U gave: 2.53 eV, direct. That is in the zone of the magnetic cell, which is twice as large as the crystal's primitive cell and folds its bands. It has no U, but was started by a run in r²SCAN with one, in the ground state's filling of the d orbitals, and ended with markedly different occupations.", "The potential's strength c, which follows from the cell's mean of |∇ρ|/ρ, is 1.42. Becke and Johnson's own potential has c = 1.", "Band gap in r²SCAN+U itself, by our DFT code in the ground state: 1.70 eV, direct.", "Moments within atomic spheres in mBJ: Co 2.65 μB (r²SCAN+U has 2.59)."], "on_the_method": {"caveats": ["The run that gave this gap has no U, but was started by a run in r²SCAN with one, in the ground state's filling of the d orbitals, and ended with markedly different occupations."]}}, "run_times": {"this_calculation": ["VASP, mBJ ground state and band-edge search, including its r²SCAN+U start (28 atoms, 36 k-points, spin-polarised): 39 min on 16 vCPUs (AMD EPYC)."]}}